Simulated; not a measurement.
{"formula": "Cr5Mn4", "space_group": "I4/mmm", "property": "electric field gradients and quadrupole couplings", "method": {"name": "r²SCAN", "program": "dft", "known_error": "In our tests on 74 crystals, none a known magnet or with a U, 83 quadrupole couplings lay typically 10% from the measured ones, but small ones can be far off, and in four salts with nearly degenerate d orbitals Fe's Mössbauer splittings were mostly 1.6 to 3 times too large."}, "notes": ["The gradients are for atoms at rest. Vzz is the tensor's principal value of largest size. A coupling is the size of eQVzz/h, for the isotope's tabulated quadrupole moment Q (Stone, IAEA, INDC(NDS)-0833, 2021). A site's number counts its element's sites in the structure's order.", "The gradients are those of the magnetic state, whose order, uneven filling of the orbitals or slight distortion can give a site a gradient or an asymmetry that the structure's symmetry forbids. Where it makes a site's atoms differ, the largest is given. An NQR line leaves out the hyperfine field of that order, which would split it.", "The remaining notes are on the crystal's structure and ground state.", "r²SCAN puts the magnetic metals Cr, Fe and Co too low in energy beside many of their compounds, so one that has been made can seem unstable, most of all where that element is among its competing phases.", "r²SCAN can give a metal moments that are too large, or that the real one lacks, and can choose the wrong order.", "r²SCAN's large moments on Cr or Mn made several metals' volumes over 5% too large in our tests."], "caution": "Some of these results are doubtful; see the notes after them.", "values": {"sites": {"Cr1": {"Vzz_1e21_V_per_m2": 0.05, "asymmetry": 0.0, "isotope": "53Cr", "quadrupole_coupling_size_MHz": 0.177, "highest_NQR_line_MHz": 0.088}, "Cr2": {"Vzz_1e21_V_per_m2": 0.58, "asymmetry": 0.64, "isotope": "53Cr", "quadrupole_coupling_size_MHz": 2.11, "highest_NQR_line_MHz": 1.13}, "Mn": {"Vzz_1e21_V_per_m2": 0.33, "asymmetry": 0.3, "Vzz_axis": "along c", "isotope": "55Mn", "quadrupole_coupling_size_MHz": 2.64, "highest_NQR_line_MHz": 0.779}}}, "structure": {"cell": {"a": 9.209, "c": 2.983}, "sites": [["Cr", "2a", 0, 0, 0], ["Cr", "8h", 0.3339, 0.3339, 0], ["Mn", "8i", 0.3292, 0, 0]], "relaxed_in": "r²SCAN", "starting_structure": "a calculated one from the Alexandria database"}, "ground_state": {"method": "r²SCAN", "program": "dft", "energy_above_hull_meV_per_atom": 41, "magnetic_order": "antiferromagnetic"}, "notes_on_the_results": {"notes": ["By Löwdin's projections, Mn's d orbitals hold 5.56 electrons, and dxy + dx²−y² − (dxz + dyz)/2 − dz² is 0.00, with z along the axis of Vzz. These counts move charge from anions to cations, so they compare only between sites with like neighbours, and to about 0.03 electron. A positive imbalance makes Vzz more positive, but uneven p orbitals, which aren't counted, often outweigh it.", "At Cr1 and Cr2, a coarser mesh of k-points may change the gradient by up to a quarter, or by 0.04 × 10²¹ V/m² where it is small."]}, "run_times": {"this_property": ["r²SCAN single point with electric field gradients, 2 runs (18 atoms, spin-polarised): 25 s (352 k-points) and 40 s (700 k-points) on 16 vCPUs (AMD EPYC).", "r²SCAN single point (18 atoms, 352 k-points, spin-polarised): 34 s on 16 vCPUs (AMD EPYC).", "Together these used 26 vCPU-minutes."]}}